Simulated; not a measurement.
{"formula": "Co3NiSi4", "space_group": "R3", "property": "Bader charges", "method": {"name": "r²SCAN, with Bader's analysis of the density", "program": "our DFT code", "known_error": "In our tests on over 100 crystals, our DFT code's and VASP's mean charges of an element differed by 0.01 e in the median, and by about 0.3 e at most, in perchlorates, where our DFT code's match a calculation with all the electrons."}, "notes": ["A Bader charge is not an oxidation state: in a salt it's usually smaller, and in an alloy it also counts how the atoms share the space.", "Our own script averages the atoms' charges, and gives any maximum of the density on a bond between two like atoms of a non-metal or metalloid to those atoms.", "Electrons between the atoms, as in an electride, count as an atom's unless the density has a maximum there.", "The remaining notes are on the crystal's structure and ground state.", "r²SCAN puts the magnetic metals Cr, Fe and Co too low in energy beside many of their compounds, so one that has been made can seem unstable, most of all where that element is among its competing phases."], "values": {"mean_charges_e": {"Co": -0.48, "Ni": -0.43, "Si": 0.47}, "mean_basin_volumes_Å3": {"Co": 10.9, "Ni": 10.8, "Si": 10.4}}, "structure": {"cell": {"a": 6.212, "c": 7.64}, "sites": [["Co", "9b", 0.0281, 0.7613, 0], ["Ni", "3a", 0, 0, 0.5308], ["Si", "3a", 0, 0, 0.2251], ["Si", "9b", 0.1017, 0.3962, 0.4363]], "relaxed_in": "r²SCAN", "starting_structure": "a guess, made by putting other elements into another crystal's structure, and relaxing or resizing it with learned potentials"}, "ground_state": {"method": "r²SCAN", "program": "our DFT code", "energy_above_hull_meV_per_atom": 13, "magnetic_order": "none"}, "run_times": {"this_property": ["Our DFT code, r²SCAN single point with Bader charges (8 atoms, 1,024 k-points): 54 s on 4 vCPUs (AMD EPYC)."]}}